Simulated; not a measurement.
{"material": "amorphous Si₁₄As₁₁Te₇₅", "family": "selector and phase-change alloys", "design": {"base": "Te", "second": "As", "second_percent": 11, "third": "Si", "third_percent": 14, "fourth": null, "fourth_percent": 0}, "nominal_atomic_percent": {"As": 11.0, "Si": 14.0, "Te": 75.0}, "method": "One cell of this glass, which learned potentials quenched from the melt and DFT then relaxed. One cell's values scatter about the glass's. The melts were cooled under a load, which was chosen to bring six trial glasses near their measured densities. So fast a quench leaves more disorder than a real glass has, and the composition may really crystallise or unmix. VASP then calculated the cells in r²SCAN+rVV10 at one k-point, without spin. A cell counts as relaxed if no force is over 0.15 eV/Å. A learned potential proposes how the ions follow a strain or a field, and directions in which it slides are pinned. That can leave one cell's modulus a fifth too high. The moduli are Voigt's averages, an upper bound. Neighbours are counted within 0.4 Å of the sum of their covalent radii but not across four-membered rings, and their means are over the atoms. The mean bond length averages each kind of bond's median. The formation energy is from the elements' crystals and molecules, whose runs had their own cutoff and k-meshes, with no correction. The electrons' responses are plain r²SCAN's. The spectrum is of independent electrons on a finer mesh, with the empty bands raised by HSE06's shift. Tauc's line is fitted where α is 100,000 to 400,000 per cm. The index is at 1550 nm, from that spectrum alone. The index leaves out the defects' absorption, below the Tauc gap or under 0.25 eV in r²SCAN. A nearly gapless cell's index can be a fifth from the others'.", "check_against_measurements": {"summary": "Against measurements on chalcogenide films and glasses, this method's mean error, and its root-mean-square error in a change, were: density 3% low and 4% (32 cases, and 1 with no value); Young's modulus 14% low and 20% (32 cases); index 7% high and 11% (18 cases); dielectric constant κ 4% high and 24% (8 cases, and 2 with no value); Tauc gap 22% low and 29% (27 cases). Over amorphous materials of all sorts, they were 1% high and 2% for 50 bond lengths, and 1% high and 13% for 53 coordination numbers. Between like materials the Tauc gap did no better than predicting no change. There were too few cases to judge dielectric constant κ. No formation energy or thermal conductivity was compared.", "properties": {"density": {"bar": "met", "least_change_taken_as_resolved": "10%"}, "Young's modulus": {"bar": "missed, with an error in a change of 20%, against a bar of 13% and 44% for predicting no change", "least_change_taken_as_resolved": "22%"}, "refractive index": {"bar": "missed, with an error in a change of 11%, against a bar of 3.5% and 22% for predicting no change", "least_change_taken_as_resolved": "13%"}, "mean bond length": {"bar": "missed, with an error in a change of 2.7% among films, against a bar of 2% and 22% for predicting no change", "least_change_taken_as_resolved": "4%"}, "mean coordination number": {"bar": "missed, with an error in a change of 13% (15% among films), against a bar of 10% and 69% for predicting no change", "least_change_taken_as_resolved": "17%"}}, "failed": {"Tauc gap, between like materials": "an error in a change of 29%, against a bar of 9% and 24% for predicting no change"}}, "atoms_in_the_cell": {"As": 12, "Si": 14, "Te": 76}, "density_g_per_cm3": 5.143, "youngs_modulus_gpa": 18.646, "mean_coordination": 2.451, "mean_bond_length_angstrom": 2.649, "formation_energy_ev_per_atom": 0.067, "bulk_modulus_gpa": 14.572, "shear_modulus_gpa": 7.246, "failures": [], "structure_from_the_learned_potential": {"cubic_cell_side_angstrom": 15.141, "positions_angstrom": {"As": [[7.829, 12.731, 3.546], [1.029, 15.027, 12.653], [9.209, 13.867, 10.304], [5.504, 6.718, 11.836], [4.993, 15.098, 3.966], [1.722, 8.426, 1.288], [4.654, 9.078, 11.77], [8.784, 11.081, 5.164], [3.364, 6.834, 4.592], [5.483, 0.414, 10.818], [5.112, 7.824, 0.449], [14.403, 12.929, 7.927]], "Si": [[4.521, 6.2, 13.944], [12.933, 6.634, 6.072], [2.976, 14.737, 0.82], [7.689, 6.789, 12.837], [4.585, 9.635, 14.129], [9.185, 3.923, 4.549], [6.187, 5.338, 6.122], [10.209, 1.421, 2.193], [14.361, 3.152, 13.265], [10.911, 9.05, 12.868], [4.236, 12.854, 3.811], [6.594, 3.137, 12.893], [7.487, 0.267, 9.501], [6.358, 12.475, 8.431]], "Te": [[3.094, 5.031, 2.664], [10.98, 12.544, 5.55], [6.608, 14.698, 7.248], [1.576, 12.978, 9.164], [6.94, 0.61, 13.066], [6.053, 11.66, 14.592], [11.101, 7.818, 15.095], [0.388, 4.975, 2.493], [10.91, 14.646, 8.437], [14.758, 3.202, 4.572], [10.514, 1.05, 12.962], [13.257, 14.176, 2.94], [13.708, 6.915, 14.615], [9.576, 9.574, 3.138], [12.737, 1.581, 2.138], [13.322, 0.835, 13.247], [12.966, 13.277, 11.106], [12.098, 6.471, 3.72], [5.307, 0.331, 1.423], [14.516, 4.402, 11.11], [11.213, 1.894, 9.849], [15.133, 11.566, 5.776], [3.352, 12.626, 6.165], [14.382, 0.185, 6.765], [9.338, 0.431, 4.342], [5.483, 3.386, 10.638], [1.959, 0.915, 10.163], [9.403, 15.094, 0.328], [5.808, 11.098, 2.998], [13.205, 8.966, 11.776], [0.914, 7.187, 8.511], [11.341, 5.88, 9.379], [13.076, 10.686, 0.606], [8.754, 4.475, 12.914], [8.685, 11.646, 8.984], [1.511, 4.143, 6.335], [12.782, 4.284, 14.827], [9.662, 6.326, 5.243], [2.059, 6.336, 13.538], [3.946, 7.807, 8.106], [9.346, 3.791, 2.014], [11.743, 8.234, 7.682], [12.75, 4.476, 7.384], [6.828, 8.332, 8.453], [12.645, 10.311, 5.377], [2.24, 3.817, 10.974], [9.478, 11.964, 1.646], [10.232, 11.412, 13.306], [8.415, 2.6, 9.532], [0.171, 7.397, 5.81], [4.287, 5.064, 7.738], [5.974, 7.094, 4.344], [2.34, 10.479, 14.91], [14.774, 9.563, 2.48], [0.102, 12.503, 12.439], [3.183, 1.912, 6.796], [2.101, 12.98, 2.451], [9.274, 7.996, 11.239], [1.662, 2.744, 13.973], [5.369, 10.778, 6.868], [7.556, 11.571, 12.257], [6.854, 3.096, 5.254], [5.143, 3.9, 14.825], [5.039, 12.71, 10.57], [12.621, 10.814, 9.787], [10.848, 2.436, 5.729], [2.836, 9.225, 3.556], [2.048, 8.576, 11.518], [7.943, 5.886, 7.872], [2.411, 0.356, 4.605], [7.701, 7.741, 0.051], [1.612, 10.054, 8.977], [14.487, 1.635, 9.12], [1.177, 1.304, 1.204], [14.13, 13.203, 0.357], [3.247, 13.957, 13.576]]}}, "structure_relaxed_by_dft": {"cubic_cell_side_angstrom": 15.252, "positions_angstrom": {"As": [[7.876, 13.018, 3.396], [1.208, 0.18, 12.62], [9.571, 13.865, 10.149], [5.534, 6.837, 11.886], [5.025, 0.019, 4.018], [1.637, 8.603, 1.281], [4.684, 9.201, 11.891], [8.664, 11.727, 5.387], [3.378, 6.939, 4.608], [5.832, 0.301, 10.768], [5.08, 7.874, 0.426], [14.419, 13.157, 7.989]], "Si": [[4.59, 6.242, 13.994], [12.969, 6.745, 6.112], [2.965, 14.803, 0.83], [7.709, 6.839, 12.907], [4.573, 9.719, 14.239], [9.256, 3.888, 4.543], [6.281, 5.393, 6.157], [10.236, 1.294, 2.23], [14.389, 3.064, 13.462], [10.958, 9.033, 12.933], [4.274, 13.02, 3.882], [6.591, 3.197, 12.925], [7.809, 0.121, 9.415], [6.505, 12.5, 8.423]], "Te": [[3.112, 5.154, 2.668], [11.067, 12.949, 5.564], [6.831, 14.673, 7.184], [1.613, 13.16, 9.088], [7.172, 0.68, 13.059], [6.084, 11.745, 14.682], [11.087, 7.82, 15.188], [0.42, 5.01, 2.429], [11.213, 14.762, 8.267], [14.871, 3.312, 4.584], [10.627, 0.778, 13.209], [13.462, 14.242, 2.915], [13.64, 6.832, 14.812], [9.55, 9.795, 3.811], [12.738, 1.547, 2.23], [13.442, 0.687, 13.45], [13.04, 12.949, 11.572], [12.141, 6.623, 3.729], [5.264, 0.375, 1.451], [14.671, 4.393, 11.373], [11.297, 1.7, 10.113], [14.936, 11.783, 5.823], [3.395, 12.726, 6.264], [14.664, 0.272, 6.853], [9.33, 0.44, 4.44], [5.408, 3.624, 10.767], [2.155, 1.26, 10.223], [9.503, 14.958, 0.43], [5.871, 11.266, 3.072], [13.261, 8.785, 11.891], [0.747, 7.231, 8.575], [11.356, 5.853, 9.356], [12.999, 10.693, 0.693], [8.765, 4.511, 12.862], [8.789, 11.599, 9.046], [1.568, 4.259, 6.286], [12.82, 4.181, 15.074], [9.685, 6.321, 5.138], [2.113, 6.268, 13.583], [3.882, 7.81, 8.161], [9.387, 3.674, 2.0], [11.655, 8.224, 7.753], [12.867, 4.53, 7.383], [6.709, 8.35, 8.605], [12.457, 10.462, 5.377], [2.429, 4.099, 11.363], [9.753, 11.924, 1.921], [10.338, 11.448, 13.384], [8.708, 2.478, 9.387], [0.069, 7.564, 5.884], [4.338, 5.096, 7.751], [5.986, 7.125, 4.343], [2.307, 10.613, 14.962], [14.821, 9.663, 2.551], [0.537, 12.727, 11.684], [3.264, 2.044, 6.84], [2.134, 13.081, 2.516], [9.26, 8.096, 11.312], [1.625, 2.674, 14.181], [5.276, 10.771, 7.061], [7.673, 11.688, 12.399], [6.931, 3.122, 5.311], [5.256, 3.968, 14.949], [5.176, 12.966, 10.554], [12.644, 10.692, 9.973], [10.912, 2.431, 5.765], [2.877, 9.311, 3.503], [2.121, 8.601, 11.535], [8.022, 6.02, 7.891], [2.488, 0.417, 4.718], [7.665, 7.746, 0.048], [1.365, 9.971, 9.015], [14.813, 1.753, 9.227], [1.082, 1.158, 1.216], [14.127, 13.178, 0.414], [3.309, 14.132, 13.642]]}}, "run_times": ["melt and quench on a learned NEP in LAMMPS, and an anneal on PET-MAD-S 1.6, 6 runs (97 to 102 atoms): 869 to 1,373 s each on 4 vCPUs (AMD EPYC).", "r²SCAN+rVV10 relaxation in VASP, 6 runs (97 to 102 atoms): 1,097 to 2,362 s each on 16 vCPUs (AMD EPYC, Intel Xeon).", "r²SCAN response to a field in VASP, 4 runs (97 to 102 atoms): 4,176 to 7,148 s each on 16 vCPUs (AMD EPYC).", "r²SCAN+rVV10 force constants in VASP, 4 runs (97 to 102 atoms): 641 to 827 s each on 16 vCPUs (AMD EPYC, Intel Xeon).", "r²SCAN+rVV10 elastic constants in VASP, 5 runs (97 to 102 atoms): 1,042 to 1,364 s each on 16 vCPUs (AMD EPYC, Intel Xeon).", "HSE06 levels in VASP, 4 runs (97 to 102 atoms): 172 to 233 s each on 16 vCPUs (AMD EPYC, Intel Xeon).", "r²SCAN optical spectrum in VASP, 4 runs (97 to 102 atoms): 410 to 594 s each on 16 vCPUs (Intel Xeon).", "r²SCAN+rVV10 elastic constants in VASP, with no result: 1,276 s on 16 vCPUs (Intel Xeon)."]}